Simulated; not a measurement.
{"formula": "NaAgInBr6", "space_group": "P312", "property": "relaxed structure and formation energy", "method": {"name": "r²SCAN+rVV10", "program": "dft"}, "notes": ["A learned potential took the relaxation's first steps, and DFT finished it. No distortion of lower symmetry was looked for, except any that an order of spins or orbitals brings, so the crystal may be unstable against one.", "The hull is built from a list of measured and predicted phases of these elements, in the same method. Most of those were relaxed by a learned potential and then loosely by DFT, which in a few left the potential's cell as it was.", "In our tests the cohesive energies of 22 transition metals missed by 0.4 eV per atom on average, and a compound carries its elements' errors in proportion.", "The states at the Fermi level are averaged over about 0.1 eV.", "The formation energy is relative to bcc Na, fcc Ag, fcc In and solid Br₂.", "Our list of phases has no other structure of this formula, so none was compared.", "Without a U, r²SCAN+rVV10 can turn an insulating oxide or halide with moments into a metal.", "r²SCAN+rVV10 can give a metal moments that are too large, or that the real one lacks, and can choose the wrong order."], "caution": "Some of these results are doubtful; see the notes after them.", "structure": {"cell": {"a": 6.873, "c": 6.367}, "sites": [["Na", "1a", 0, 0, 0], ["Ag", "1d", "1/3", "2/3", 0.5], ["In", "1f", "2/3", "1/3", 0.5], ["Br", "6l", 0.3583, 0.0054, 0.2562]], "relaxed_in": "r²SCAN+rVV10", "before_relaxation": {"source": "a calculated one from the Alexandria database", "space_group": "P312", "cell": {"a": 7.026, "c": 6.637}, "sites": [["Na", "1a", 0, 0, 0], ["Ag", "1d", "1/3", "2/3", 0.5], ["In", "1f", "2/3", "1/3", 0.5], ["Br", "6l", 0.3637, 0.0066, 0.2627]]}}, "values": {"formation_energy_eV_per_atom": -0.902, "energy_above_hull_meV_per_atom": 48, "cohesive_energy_eV_per_atom": 2.66, "band_gap_eV": 0.0, "states_at_fermi_level_per_eV_per_atom": 0.61, "unenhanced_sommerfeld_coefficient_mJ_per_K2_per_mol_of_atoms": 1.44, "density_g_per_cm3": 4.62, "volume_Å3_per_atom": 28.94, "magnetic_order": "ferromagnetic", "kind_of_order_is_decided_in_this_method": true, "net_moment_μB_per_formula_unit": 1.0, "dimensions_of_bonding": 3, "is_polar": false, "nearest_neighbours_Å": {"In–Br": 2.68, "Ag–Br": 2.73, "Na–Br": 2.94}, "neighbours": {"Na": "6 Br at 2.94 Å [NaBr₆ octahedron]", "Ag": "6 Br at 2.73 Å [AgBr₆ octahedron, angles 85 to 94°]", "In": "6 Br at 2.68 Å [InBr₆ octahedron, angles 87 to 94°]", "Br": "1 In at 2.68 Å, 1 Ag at 2.73 Å and 1 Na at 2.94 Å"}, "shortest_distances_of_other_pairs_Å": {"Ag–In": 3.97}, "lowest_mixture_of_other_formulas": [{"formula": "InBr3", "space_group": "C2/m", "share_of_atoms": 0.444, "formation_energy_eV_per_atom": -1.007, "structure_is_from": "the Materials Project"}, {"formula": "Ag3Br4", "space_group": "C2/m", "share_of_atoms": 0.259, "formation_energy_eV_per_atom": -0.397, "structure_is_by_analogy": true}, {"formula": "NaBr", "space_group": "Fm-3m", "share_of_atoms": 0.222, "formation_energy_eV_per_atom": -1.8, "structure_is_from": "the Materials Project"}, {"formula": "Br2", "share_of_atoms": 0.074}], "energy_above_that_mixture_meV_per_atom": 48}, "notes_on_the_results": {"notes": ["Through its 6 Br, Na shares corners with 6 Ag and 6 In. Through its 6 Br, Ag shares edges with 3 In, and corners with 6 Na. Through its 6 Br, In shares edges with 3 Ag, and corners with 6 Na.", "The Ag ions lie on a symmetry axis and, by a rough count from the net moment, may have their d level partly filled. Uniform strains that split it led to no clearly lower state, but no run started from a Jahn–Teller distortion that alternates from ion to ion. So r²SCAN+rVV10 could have missed a gap that needs such a distortion, or an order of the orbitals or charges."], "on_the_method": {"known_error": "On compounds with a large volume per atom in our tests, it missed measured formation enthalpies by 0.06 eV per atom and volumes by 1.7% on average. Its competing phases and elements may have used any of our builds. Put on one zero, their energies agreed within 0.13 meV per atom in nine of ten, but about one magnetic run in fifty ended in another state."}}, "run_times": {"relaxation_and_ground_state": ["The learned potential PET-MAD, first guess at the structure, which DFT may not use (9 atoms): 13 s on 4 vCPUs (AMD EPYC).", "r²SCAN+rVV10 single point, 4 runs (9 atoms): from 15 s (150 k-points, light settings) to 24 s (4×4×4 k-mesh, spin-polarised) on 4 vCPUs (Intel Xeon), summing to 79 s.", "r²SCAN+rVV10 single point, 11 runs (spin-polarised): from 4 s (9 atoms, 81 k-points, light settings) to 3.4 min (36 atoms, 128 k-points) on 16 vCPUs, summing to 8.0 min.", "r²SCAN+rVV10 relaxation (9 atoms, 150 k-points, spin-polarised, 6 steps): 8 s on 16 vCPUs (AMD EPYC).", "r²SCAN+rVV10 single point with band energies, 2 runs (9 atoms, 8×8×8 k-mesh, spin-polarised): 14 s (bands at 135 k-points) and 24 s (bands at 37 k-points) on 16 vCPUs.", "Together these used 2.4 vCPU-hours."]}}